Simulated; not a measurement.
{"property": "core-level binding energies and their shifts (XPS)", "surface": "bare monoclinic HfO₂(001)", "species": "CO2 (carbon dioxide), adsorbed whole. 1 of its O is bonded to 2 Hf of the surface; 1 of its O is bonded to 1 Hf of the surface; its C is bonded to 1 Hf and 1 O of the surface.", "structure_from": "r²SCAN+rVV10 in our DFT code relaxed it, after a search with a learned potential. It's the lowest structure found in which the adsorbate stays whole, and its reactions, which may lead lower, weren't searched for. In that functional it lies at -2.30 eV from the clean slab and the free adsorbate.", "series": ["Core levels after adsorption of oxidants on bare monoclinic HfO₂(001), changing the oxidant", "Core levels after adsorption of CO2 on monoclinic HfO₂(001), changing how the surface is ended"], "slab": "The slab was cut from the bulk crystal, with 4 trilayers, of which the lowest is held. Its back is bare and relaxed. Here its cell has 66 O, 32 Hf and C in all, on 1.06 nm², which makes 0.95 of the added species per nm². The clean face is metastable, as a rearranged form of a slab of 96 atoms lies about 0.4 eV lower in r²SCAN+rVV10.", "definition": "A binding energy is the energy that takes one electron out of that atom's core shell, with the other electrons relaxed and the nuclei held, as in the main line of an X-ray photoelectron spectrum (XPS). It counts from the clean face's vacuum level, with the substrate's own lines held where they are on the clean face, as spectra are aligned in practice. A measured spectrum counts from the sample's Fermi level, and so lies several eV lower, so it's the distances between the lines here, the substrate's included, that compare with one. A shift is this line less the other, so that a positive one is a higher binding energy. Its initial-state part is the change in the depth of the shell's Kohn–Sham level without a hole, and its final-state part is the rest, which is negative where the hole is better screened. Satellites, multiplets and vibrations are left out.", "method": "Plane-wave PAW DFT in VASP 6.6.1, in r²SCAN, HSE06 and PBEsol, all on that one structure, with a cutoff of 450 eV, real-space projectors, Gaussian smearing of 0.05 eV, the Γ point, and the Coulomb kernel cut off across the vacuum. The PAW files are O, Hf_sv_GW and C. Each energy is the difference of two self-consistent total energies, with and without the hole (ΔSCF). The hole is spherical and has no spin, and the rest of the core is frozen. The runs have no spin. The electron leaves the slab. Our own classical correction turns the thin slab, with a hole in every cell, into a thick solid with one hole. It treats the hole as a charge in a layered dielectric (after Komsa and Pasquarello, Phys. Rev. Lett. 110, 095505, 2013), whose permittivity is the slab's own answer to a field in r²SCAN. With a hole the bands' fillings are held, with few or no empty bands, so VASP's warnings of too few bands and of their order are expected. The energy is minimised until a step gains under 3 meV, or for at most 16 steps (twice, if those still gain over 30), in PBEsol from the ground state's orbitals, and then in each other functional from the last one's. That aims at the state which grows out of the ground state, though where the hole pulls an empty level down, electrons can drift into it. Charges are Bader's, from critic2, and count the hole's own. They're only a rough guide to a shift, since a hole makes its atom's basin swell, and the border between two atoms of one element moves easily. So a species' gain of Bader electrons overstates what the hole draws from the slab, most of all where its atom is bonded to the surface. A bond here is a distance within about 0.4 Å of the sum of two covalent radii.", "scale": "The calculation gives only differences, so each functional is made to match one measured line of each element, which no shift depends on: O 1s at 539.9 eV in H2O gas (as given by Ozaki et al., 2016); C 1s at 290.84 eV in CH4 gas (as given by Wang and Chong, 2025); Hf 4f7/2 at 14.2 eV from the Fermi level in hafnium (as given by the X-Ray Data Booklet), with HSE06 made to match r²SCAN on HfCl4 gas instead. ", "known_errors": "Our lab check was on OH, water and small molecules on oxides, half of them on TiO₂. r²SCAN missed 14 measured shifts between two lines of one element in one sample by 0.30 eV on average, or 11% of their mean size (HSE06 by 0.31 eV and PBEsol by 0.29 eV), and by 1.1 at most, and had the right sign in 14 of the 14 of 0.2 eV or more. It missed 4 distances between lines of unlike elements by 0.34 eV on average, or 0.16% (HSE06 by 0.26 eV and PBEsol by 0.53 eV), and by 0.5 at most. That met our own marks. It had no case like this one, with such a species on this sort of substrate, so these values' errors may be larger. A transition metal's own line in a compound is less sure: r²SCAN missed 6 measured shifts of Ti, Cr, Fe and Co between gases by 0.45 eV on average, or 18% (HSE06 by 0.30 eV). The scale of Hf is set in a metallic crystal, and carries over to other materials less well. On such scales r²SCAN's binding energies of gases were off from measurements by -0.1 to +0.1 eV for Sn, -1.2 to -0.3 eV for Ti, -1.1 to -0.3 eV for Cr, +0.3 to +0.4 eV for Fe and +0.2 to +0.9 eV for Co (at most 0.3%), and no other element was tested. A distance between such a line and another element's has that error too, and shifts between like compounds should be surer. On the molecules by which we chose the PAW files, r²SCAN's shifts differed on average from those of all-electron PySCF, whose whole core relaxes, by 0.03 eV for O (2%; 8 molecules; 0.05 eV in the final-state part alone), 0.05 eV for C (1%; 10 molecules; 0.03 eV in the final-state part alone) and 0.04 eV for Hf (2%; 3 molecules; 0.25 eV in the final-state part alone). In tests on a few insulators and semiconductors, a line moved by 0.03 eV on average and 0.16 at most with the holes twice as far apart, at the same coverage (21 holes, in PBEsol); by 0.03 eV on average and 0.10 at most with a thicker slab (9 holes, in PBEsol); by 0.01 eV on average and 0.08 at most with a finer k-mesh (15 holes, in PBEsol); by 0.03 eV on average and 0.13 at most with a cutoff of 600 eV and exact projectors (9 holes, in r²SCAN). Between our thin slabs of one compound, the distance of the substrate's own lines from each other varies by up to about 0.4 eV (0.7 in SrTiO₃). No shift of a surface species from a free molecule was checked against measurements, and such a one also has the error of the face's vacuum level. The lines are for this coverage, and include the field of the species in the other cells. In three PBEsol tests outside metals, a quarter of the coverage moved a line by 0.14 to 0.37 eV, or 14 to 27% of the species' change to the vacuum level. A line also depends on its structure: bonds 0.02 Å shorter moved one molecule's Hf 4f by 0.22 eV.", "substrate": {"about": "Its own lines are of a hole on one atom near the clean slab's middle, which is only 5 Å under its outermost atoms, moved by their initial-state shifts to the mean of that element's atoms there.", "binding_energy_eV": {"Hf 4f7/2": {"r²SCAN": 22.11, "HSE06": 22.1, "PBEsol": 21.76}, "O 1s": {"r²SCAN": 536.05, "HSE06": 536.04, "PBEsol": 536.18}}, "standard_deviation_of_those_atoms'_levels_in_r²SCAN_eV": {"Hf": 0.02, "O": 0.19}, "electronic_permittivity_in_the_slab's_middle_in_r²SCAN": 4.2, "change_of_the_vacuum_level_from_the_clean_face's_in_r²SCAN_eV": 0.15}, "lines": [{"line": "O 1s", "atom": "O1", "which_is": "O in CO2, bonded to C, and to 2 Hf of the surface", "atoms_like_it_with_itself": 1, "bond_lengths_ang": {"C": [1.31], "surface Hf": [2.28, 2.3]}, "height_over_the_clean_face's_outermost_heavy_atom_ang": 0.3, "binding_energy_eV": {"r²SCAN": 538.47, "HSE06": 538.49, "PBEsol": 538.47}, "shifts": [{"from": "the substrate's own line", "eV": {"r²SCAN": 2.42, "HSE06": 2.45, "PBEsol": 2.28}, "initial-state_part_in_r²SCAN_eV": 1.45, "final-state_part_in_r²SCAN_eV": 0.97}, {"from": "free CO2's O bonded to C", "eV": {"r²SCAN": -2.97, "HSE06": -2.93, "PBEsol": -2.96}, "initial-state_part_in_r²SCAN_eV": -0.28, "final-state_part_in_r²SCAN_eV": -2.69}], "in_r²SCAN": {"bader_charge_without_and_with_the_hole_e": [-1.27, -0.73], "species'_gain_of_bader_electrons_with_the_hole": 0.37, "correction_for_the_hole's_images_already_included_eV": 2.98}}, {"line": "C 1s", "atom": "C2", "which_is": "C in CO2, bonded to 2 O, and to O and Hf of the surface", "atoms_like_it_with_itself": 1, "bond_lengths_ang": {"O": [1.25, 1.31], "surface O": [1.3], "surface Hf": [2.65]}, "height_over_the_clean_face's_outermost_heavy_atom_ang": 0.3, "doubt": "Its energy was slow to settle, probably as electrons drifted into a level that the hole pulls down. So every functional's value may include some or all of that transfer, and a measured line may be split, or lie higher. ", "binding_energy_eV": {"r²SCAN": 295.85, "HSE06": 296.18, "PBEsol": 295.59}, "shifts": [{"from": "free CO2's C bonded to 2 O", "eV": {"r²SCAN": -1.77, "HSE06": -1.73, "PBEsol": -1.79}, "initial-state_part_in_r²SCAN_eV": 1.15, "final-state_part_in_r²SCAN_eV": -2.92}], "in_r²SCAN": {"bader_charge_without_and_with_the_hole_e": [2.29, 0.94], "species'_gain_of_bader_electrons_with_the_hole": 0.96, "correction_for_the_hole's_images_already_included_eV": 2.96}}, {"line": "O 1s", "atom": "O3", "which_is": "O in CO2, bonded to C, and to Hf of the surface", "atoms_like_it_with_itself": 1, "bond_lengths_ang": {"C": [1.25], "surface Hf": [2.29]}, "height_over_the_clean_face's_outermost_heavy_atom_ang": 0.8, "binding_energy_eV": {"r²SCAN": 538.04, "HSE06": 538.06, "PBEsol": 538.04}, "shifts": [{"from": "the substrate's own line", "eV": {"r²SCAN": 2.0, "HSE06": 2.02, "PBEsol": 1.86}, "initial-state_part_in_r²SCAN_eV": 0.89, "final-state_part_in_r²SCAN_eV": 1.11}, {"from": "free CO2's O bonded to C", "eV": {"r²SCAN": -3.4, "HSE06": -3.36, "PBEsol": -3.38}, "initial-state_part_in_r²SCAN_eV": -0.85, "final-state_part_in_r²SCAN_eV": -2.55}], "in_r²SCAN": {"bader_charge_without_and_with_the_hole_e": [-1.23, -0.7], "species'_gain_of_bader_electrons_with_the_hole": 0.37, "correction_for_the_hole's_images_already_included_eV": 3.02}}, {"line": "Hf 4f7/2", "atom": "Hf4", "which_is": "surface Hf bonded to 5 O, and to O and C of the species", "atoms_like_it_with_itself": 1, "bond_lengths_ang": {"O": [1.92, 1.96, 2.07, 2.22, 2.41], "species O": [2.29], "species C": [2.65]}, "height_over_the_clean_face's_outermost_heavy_atom_ang": -0.8, "binding_energy_eV": {"r²SCAN": 22.46, "HSE06": 22.47, "PBEsol": 22.11}, "shifts": [{"from": "the substrate's own line", "eV": {"r²SCAN": 0.35, "HSE06": 0.37, "PBEsol": 0.36}, "initial-state_part_in_r²SCAN_eV": 0.11, "final-state_part_in_r²SCAN_eV": 0.24}], "in_r²SCAN": {"bader_charge_without_and_with_the_hole_e": [2.57, 2.71], "correction_for_the_hole's_images_already_included_eV": 2.83}}, {"line": "O 1s", "atom": "O5", "which_is": "surface O bonded to 2 Hf, and to C of the species", "atoms_like_it_with_itself": 1, "bond_lengths_ang": {"Hf": [2.3, 2.41], "species C": [1.3]}, "height_over_the_clean_face's_outermost_heavy_atom_ang": -0.2, "binding_energy_eV": {"r²SCAN": 538.11, "HSE06": 538.13, "PBEsol": 538.11}, "shifts": [{"from": "the substrate's own line", "eV": {"r²SCAN": 2.06, "HSE06": 2.09, "PBEsol": 1.92}, "initial-state_part_in_r²SCAN_eV": 1.17, "final-state_part_in_r²SCAN_eV": 0.89}], "in_r²SCAN": {"bader_charge_without_and_with_the_hole_e": [-1.27, -0.74], "correction_for_the_hole's_images_already_included_eV": 2.95}}, {"line": "Hf 4f7/2", "atom": "Hf6", "which_is": "surface Hf bonded to 6 O, and to O of the species", "atoms_like_it_with_itself": 1, "bond_lengths_ang": {"O": [1.99, 2.03, 2.12, 2.17, 2.25, 2.3], "species O": [2.28]}, "height_over_the_clean_face's_outermost_heavy_atom_ang": -1.2, "binding_energy_eV": {"r²SCAN": 22.44, "HSE06": 22.43, "PBEsol": 22.06}, "shifts": [{"from": "the substrate's own line", "eV": {"r²SCAN": 0.32, "HSE06": 0.33, "PBEsol": 0.3}, "initial-state_part_in_r²SCAN_eV": 0.15, "final-state_part_in_r²SCAN_eV": 0.17}], "in_r²SCAN": {"bader_charge_without_and_with_the_hole_e": [2.63, 2.78], "correction_for_the_hole's_images_already_included_eV": 2.81}}, {"line": "Hf 4f7/2", "atom": "Hf7", "which_is": "surface Hf bonded to 5 O, and to O of the species", "atoms_like_it_with_itself": 1, "bond_lengths_ang": {"O": [2.01, 2.01, 2.09, 2.13, 2.24], "species O": [2.3]}, "height_over_the_clean_face's_outermost_heavy_atom_ang": -0.8, "binding_energy_eV": {"r²SCAN": 22.25, "HSE06": 22.25, "PBEsol": 21.9}, "shifts": [{"from": "the substrate's own line", "eV": {"r²SCAN": 0.13, "HSE06": 0.15, "PBEsol": 0.15}, "initial-state_part_in_r²SCAN_eV": -0.05, "final-state_part_in_r²SCAN_eV": 0.18}], "in_r²SCAN": {"bader_charge_without_and_with_the_hole_e": [2.64, 2.77], "correction_for_the_hole's_images_already_included_eV": 2.82}}], "agreement_of_the_functionals": {"shifts_whose_sign_they_agree_on": 9, "shifts_whose_sign_they_disagree_on": 0, "their_mean_span": "0.08 eV, or 4% of the shifts' mean size"}, "clean_face's_top_atoms'_binding_energies_in_r²SCAN_eV": ["O bonded to 2 Hf, 0.3 Å deep: 535.15", "Hf bonded to 5 O, 0.9 Å deep: 22.14", "Hf bonded to 6 O, 1.1 Å deep: 21.97", "O bonded to 3 Hf, 1.7 Å deep: 536.33", "O bonded to 4 Hf, 2.0 Å deep: 536.36", "O bonded to 4 Hf, 2.6 Å deep: 536.13"], "structure": {"about": "In Å, with z along the outward normal. The atoms with lines are numbered, and the rest of the species and the slab's nearest atoms follow.", "cell_ang": [[10.179, 0.0, 0.0], [0.0, 10.368, 0.0], [0.0, 0.0, 21.0]], "atoms": ["O1 0.00 0.00 0.00", "C2 -1.27 0.31 0.09", "O3 -1.78 1.38 0.50", "Hf4 -3.45 1.29 -1.07", "O5 -2.05 -0.58 -0.45", "Hf6 -0.33 -1.74 -1.44", "Hf7 1.69 1.11 -1.09", "O -4.68 2.48 -0.20", "O -2.09 2.41 -1.93", "O 0.64 -3.02 -0.26", "O 2.99 2.40 -1.92", "O 0.66 2.65 -0.30", "O -1.97 -2.83 -1.94", "O -4.17 -0.30 -2.19", "O 3.28 -0.12 -0.55", "O 1.09 -0.48 -2.38", "O 0.65 -3.04 -2.88", "O -4.47 2.19 -2.82", "O 0.63 2.05 -2.83", "O -1.35 -0.68 -3.14", "Hf -0.65 3.72 -1.33", "Hf 1.91 -4.18 -1.21", "O -4.55 -2.76 -0.27", "Hf -5.75 3.69 -1.40", "Hf -2.94 3.25 -3.74", "Hf 2.10 3.22 -3.71", "Hf 2.17 -1.91 -3.77", "Hf -2.89 -1.91 -3.71", "Hf -0.13 0.61 -4.08", "Hf -5.22 0.66 -4.06", "O -6.41 -0.74 -3.29"]}, "run_times": ["the ground state of a slab in VASP, in PBEsol and then r²SCAN and then HSE06, with its answer to a field (99 atoms): 2,123 s on 16 vCPUs (AMD EPYC).", "a core hole of a slab in VASP, in PBEsol and then r²SCAN and then HSE06, 7 runs (99 atoms): 910 to 1,444 s each on 16 vCPUs (AMD EPYC, Intel Xeon)."]}